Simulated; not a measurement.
{"formula": "YScRuIn", "space_group": "P4mm", "property": "orbital make-up of the electronic states", "method": {"name": "r²SCAN, with Löwdin's projections of the states", "program": "our DFT code", "known_error": "In our tests on 61 crystals, our DFT code and VASP agreed within 0.05 eV on a centre and 1 point on a share nine times in ten, but another choice of orbitals often changes a share by 10 to 60% of itself, and typically moves a centre by 0.1 eV, or by 0.3 for an early metal's d and 0.7 for a metal's p."}, "notes": ["Our DFT code projects the states on free atoms' orbitals, made orthogonal by Löwdin's method, and our own script averages over energy, so counts and shares are approximate.", "A shell's centre is the mean energy of the middle 80% of its filled states, over all its element's atoms, and its marks are the means around their 10% and 90% points. Its count includes its share of the bonds, so a formally empty shell has one too.", "Energies are from the Fermi level, and states are counted down to −12 eV, or −17 for Y 4d, Sc 3d, In 5s and In 5p. A shell may have gaps between its marks, so its centre is a mean and needn't be a level. Weight in a distant band can pull a mark far out, and the centre too.", "Densities of states are of both spins, and are converged to about 5%, except beside narrow peaks and in dips. Those at the Fermi level are averaged over about 0.1 eV, so beside a steep edge they take in its tail.", "The rest of the states lies in shells that aren't named, such as most elements' outer s, or in no orbital, as between the atoms. Most metals' empty p shells aren't projected on, so their neighbours' counts and shares take in part of that weight.", "The d shells of Y and Sc are wide enough to take in part of the neighbours' states, so their weight in the filled states and at the Fermi level can be too high.", "These states are calculated without spin–orbit coupling, which would split In 5p."], "structure": {"cell": {"a": 3.386, "c": 7.402}, "sites": [["Y", "1a", 0, 0, 0], ["Sc", "1a", 0, 0, 0.4248], ["Ru", "1b", 0.5, 0.5, 0.2377], ["In", "1b", 0.5, 0.5, 0.6886]], "relaxed_in": "r²SCAN", "starting_structure": "a calculated one from the Alexandria database"}, "values": {"filled_shells": {"Y 4d": {"electrons_per_atom": 2.1, "centre_eV": -1.92, "lower_mark_eV": -4.1, "upper_mark_eV": -0.4}, "Sc 3d": {"electrons_per_atom": 1.8, "centre_eV": -1.85, "lower_mark_eV": -3.8, "upper_mark_eV": -0.4}, "Ru 4d": {"electrons_per_atom": 7.5, "centre_eV": -1.93, "lower_mark_eV": -2.9, "upper_mark_eV": -1.0}, "In 5s": {"electrons_per_atom": 1.2, "centre_eV": -5.73, "lower_mark_eV": -7.6, "upper_mark_eV": -2.6}, "In 5p": {"electrons_per_atom": 2.3, "centre_eV": -2.23, "lower_mark_eV": -5.6, "upper_mark_eV": -0.5}}, "states_at_the_fermi_level_per_eV_per_atom": 0.39, "mean_states_per_eV_per_atom_in_ranges_from_the_fermi_level": {"−1.5 to 0 eV": 0.78, "−0.3 to 0 eV": 0.51, "0 to 0.3 eV": 0.34, "0 to 1.5 eV": 0.58}, "shares_at_the_fermi_level_percent": {"Y 4d": 27, "In 5p": 24, "Sc 3d": 19, "Ru 4d": 18, "In 5s": 2, "the rest": 10}, "states_at_the_fermi_level_per_eV_per_atom_of_its_element": {"Y 4d": 0.42, "Sc 3d": 0.3, "Ru 4d": 0.28, "In 5s": 0.023, "In 5p": 0.37}}, "ground_state": {"method": "r²SCAN", "program": "our DFT code", "energy_above_hull_meV_per_atom": 20, "magnetic_order": "none"}, "notes_on_the_results": {"notes": ["Within 1.5 eV of the Fermi level the density of states, per eV and atom and averaged over about 0.1 eV, is highest (1.53) at the lower end of that range. Within 1.5 eV of the Fermi level it is lowest (0.33) at +0.15 eV."]}, "run_times": {"this_property": ["Our DFT code, r²SCAN single point with density of states (4 atoms, 605 k-points, 3,249-point k-mesh for the density of states): 34 s on 4 vCPUs (AMD EPYC)."]}}